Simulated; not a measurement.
{"step": "SiN* → N* + Si*", "face": "tetragonal MoSi₂(112)", "about": "Part of a survey of atoms and small clusters of C, B, Si and P, some with N or O, which a precursor or co-reactant might leave in the thermal atomic layer deposition of MoSi2 on itself. The slab was cut from the crystal at rev-vdW-DF2's lattice (a = 3.215, c = 7.867 Å), and is 8.3 Å thick, with its lowest 57% of atoms held and Si outermost. In rev-vdW-DF2 it had the lowest surface energy of 19 endings of 9 low-index faces that aren't polar, each in its smallest cell, at chemical potentials midway between those of the film's equilibria with its two neighbouring solids. In rev-vdW-DF2's tests of this slab with Cl, CO and an adatom, a finer k-mesh than the energies' moved an energy of adsorption by up to 0.02 eV (1.8%), a wider cell (where the site was the same) by 0.03 eV (2.3%), and more held layers by 0.09 eV (7.4%), where the percentages are of those energies' mean size. Its outer atoms shift off their symmetric places, in patterns that lie within 0.02 eV a cell of one another. The film is taken to be this form of the crystal, though it may grow in another, or be amorphous.", "method": "Plane-wave PAW DFT in our DFT code. rev-vdW-DF2 made the structures and vibrations, from starts that learned potentials proposed, and r²SCAN+rVV10, optB88-vdW and RPBE are single points on those structures. optB88-vdW is close kin to rev-vdW-DF2, so their agreement shows little, and RPBE has no dispersion, so it binds large fragments too weakly. A star marks what is adsorbed. Each fragment is alone in its cell on a clean face, where a film that grows is crowded and rough. Energies are electronic, with no zero-point energy unless they say so. The slab is Mo24Si60, with its lowest 48 atoms held, in a cell of 1.24 nm² by 22.5 Å, with a dipole correction. Its k-mesh is 2×2 shifted for structures and 3×3 for energies, which are extrapolated from a Gaussian smearing of 0.2 eV. Each energy had a search for lower electronic states. rev-vdW-DF2's also tested for a magnet, and the other methods have spin only where it found one. Wavenumbers are with the slab held still, so by the reduced mass the stretch of a bond to one of its atoms is too low, by up to about half where that atom is much the lighter. Reactants and products are each at their lowest found, and apart, from runs that aren't among those timed here. Atoms count as bonded within 1.22 times the sum of their covalent radii plus 0.1 Å, and hollows of different stacking aren't told apart.", "search": "The learned potential PET-MAD began 18 scans and 40 guesses with the bonds half made, and refined the lowest, which it also tried at 24 other places. Another learned potential climbed from 32 copies of the lowest tops. DFT tried 2 of the lowest paths, and a lower one may exist. Moves between sites and conformers are taken to be faster than the step. One calculator jumped between all these structures, which is the likely cause of any warning on its trajectory's energy.", "known_errors": ["Against 15 barriers of small molecules on Ru, Rh, Ir and NiAl, derived from measurements (three are those of functionals that match molecular beams, one of them RPBE), the mean absolute error was 0.41 eV (46% of the mean size) in rev-vdW-DF2, 0.50 (55%) in r²SCAN+rVV10, 0.35 (39%) in optB88-vdW and 0.16 (18%) in RPBE. On average rev-vdW-DF2 put the 7 from the gas 0.56 eV (77%) too low, the 5 splittings on the surface 0.29 eV (31%) too low and the 3 recombinations 0.28 eV (22%) too high. In rev-vdW-DF2, 29 differences between them of over 0.2 eV (0.87 on average) were 58% off, and 86% had the right sign. So rev-vdW-DF2 missed our pass mark (0.2 eV and 25%, with differences under 50% off and 85% right in sign). RPBE met it. Trends between faces are barely tested. No measured case had a halogen, a precursor or a large ligand, or was on Mo or a silicide.", "No measured case had B, Si, P, a bare cluster or a C–C scission, and the error in an energy of formation grows with each atom.", "A random 162 steps were searched again on PET-MAD alone, about three times as hard and from another seed. In rev-vdW-DF2 its top was over 0.1 eV lower (about 14% of a typical barrier) in 24, and that much higher in 11. Only 10 of the lower ones were converged saddles that lead to the products, and those were at most 0.5 eV lower.", "As a test of the program alone, VASP made r²SCAN+rVV10 single points on the same structures for 1099 steps of smaller fragments without spin. Its barriers differed from our DFT code's by a mean 0.004 eV (0.6% of their mean size), and by at most 0.03."], "outcome": "The top is a saddle that was converged on DFT's forces, with a negative curvature along its mode. DFT relaxations from its two sides gave the structures before and after it. Those could stop at 0.05 eV/Å, so either may be a shelf and no true minimum.", "top_above_the_reactants_eV": {"rev-vdW-DF2": 0.56, "r²SCAN+rVV10": 0.58, "optB88-vdW": 0.63, "RPBE": 0.52, "range": "0.11 eV, 19% of their mean size (0.07 eV without RPBE)"}, "reaction_energy_eV": {"rev-vdW-DF2": 0.04, "r²SCAN+rVV10": -0.02, "optB88-vdW": 0.1, "RPBE": -0.04, "range": "0.14 eV, of values near zero (0.12 eV without RPBE)", "signs": "differ, but only by RPBE's"}, "rates": {"about": "By transition-state theory, at kT/h over the highest in free energy of the top and the two sides, with no tunnelling, diffusion or count of equivalent paths. Where two fragments meet, a constant is per site, and is to be multiplied by both coverages. The adsorbate's atoms vibrate harmonically on a rigid slab, with imaginary modes and those under 50 cm⁻¹ raised to that, which understates the entropy of what is loosely bound.", "°C": [200, 300, 400], "forward": {"rev-vdW-DF2_zero_point_change_to_the_top_eV": -0.02, "rev-vdW-DF2_prefactor_over_the_top_at_300_°C_per_s": "6.4e+12", "log10_rate_constant_per_s": {"rev-vdW-DF2": [7.0, 8.1, 8.8], "r²SCAN+rVV10": [6.8, 7.9, 8.7], "optB88-vdW": [6.3, 7.4, 8.3], "RPBE": [7.4, 8.4, 9.1], "range": [1.1, 1.0, 0.8], "range_without_RPBE": [0.7, 0.7, 0.5]}}, "backward": {"rev-vdW-DF2_zero_point_change_to_the_top_eV": -0.02, "rev-vdW-DF2_prefactor_over_the_top_at_300_°C_per_s": "4.4e+12", "log10_rate_constant_per_s": {"rev-vdW-DF2": [7.3, 8.3, 8.9], "r²SCAN+rVV10": [6.4, 7.5, 8.3], "optB88-vdW": [7.2, 8.2, 8.9], "RPBE": [6.8, 7.8, 8.6], "range": [0.9, 0.8, 0.6], "range_without_RPBE": [0.9, 0.8, 0.6]}}}, "in_rev-vdW-DF2": {"apart": {"SiN*": "N to 1 Mo and 2 Si; Si to 1 Mo and 3 Si", "N*": "N to 1 Mo and 2 Si", "Si*": "Si to 1 Mo and 4 Si"}, "along_the_path": {"before": {"eV_against_the_top_on_the_structures_mesh": -0.27, "parting_N1–Si2_Å": 1.86, "bonded": "N to 1 Mo and 2 Si; Si to 1 Mo and 3 Si"}, "top": {"eV_against_the_top_on_the_structures_mesh": 0.0, "parting_N1–Si2_Å": 2.53, "bonded": "N to 1 Mo and 2 Si; Si to 1 Mo and 4 Si"}, "after": {"eV_against_the_top_on_the_structures_mesh": -0.18, "parting_N1–Si2_Å": 3.18, "bonded": "N to 1 Mo and 2 Si; Si to 1 Mo and 4 Si"}}, "at_the_top": {"bonds_to_the_slab_Å": {"N1–Si(s)": [1.75, 1.76], "N1–Mo(s)": [2.21], "Si2–Si(s)": [2.5, 2.54, 2.56, 2.81], "Si2–Mo(s)": [2.91]}, "bader_charge_e": -1.74, "bader_charges_e": {"N1": -1.96, "Si2": 0.22}, "work_function_eV": {"clean": 4.58, "with_it": 4.65}, "d_band_centre_of_the_bonded_atoms_when_clean_eV": -0.28, "largest_move_of_a_slab_atom_Å": 0.5, "wavenumbers_cm-1": "84 156 254 365 469 679", "structure_Å": "N1 0.00 0.00 0.51; Si2 -2.31 -1.01 0.74; Mo(s) -0.13 -1.47 -1.13; Si(s) -0.94 1.15 -0.42; Si(s) 1.72 0.05 0.12; Si(s) -2.55 -0.68 -1.74; Si(s) -4.16 -2.29 -0.49; Si(s) -1.45 -3.31 0.06"}}, "doubts": ["Some of these results are doubtful; see the notes after them."], "notes_on_the_results": {"doubts": ["SiN* moves distant atoms of the slab by up to 0.52 Å, so its energy may include a change of the face itself.", "N* moves distant atoms of the slab by up to 0.46 Å, so its energy may include a change of the face itself.", "On a rigid slab the saddle has no imaginary mode, so its lowest one is left out of the rates."]}, "run_times": ["a search for a fragment's poses with the learned potential PET-MAD (86 atoms): 272 s on 16 vCPUs (Intel Xeon).", "a search for a step's saddles with the learned potential PET-MAD (86 atoms): 626 s on 16 vCPUs (Intel Xeon).", "rev-vdW-DF2 search for a saddle and its ends in our DFT code, with the learned potential PET-MAD choosing the steps, 2 runs (86 atoms): 694 to 836 s each on 16 vCPUs (Intel Xeon).", "rev-vdW-DF2 relaxation of a slab in our DFT code (84 atoms): 23 s on 16 vCPUs (AMD EPYC).", "rev-vdW-DF2 single point on a slab in our DFT code, with a search for lower electronic states, 3 runs (84 to 86 atoms): 14 to 188 s each on 16 vCPUs (AMD EPYC).", "r²SCAN+rVV10 single point on a slab in our DFT code, with a search for lower electronic states, 2 runs (84 to 86 atoms): 67 to 201 s each on 16 vCPUs (AMD EPYC, Intel Xeon).", "optB88-vdW single point on a slab in our DFT code, with a search for lower electronic states, 2 runs (84 to 86 atoms): 36 to 47 s each on 16 vCPUs (AMD EPYC, Intel Xeon).", "RPBE single point on a slab in our DFT code, with a search for lower electronic states, 2 runs (84 to 86 atoms): 15 to 25 s each on 16 vCPUs (AMD EPYC).", "searches for saddles and their ends with a learned potential, and not DFT (86 atoms): 24 s on one shared H100.", "rev-vdW-DF2 force constants of an adsorbate by finite differences in our DFT code (86 atoms): 114 s on 16 vCPUs (AMD EPYC)."]}